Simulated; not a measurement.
{"formula": "BaCuGa", "space_group": "P2_13", "property": "relaxed structure and formation energy", "method": {"name": "r²SCAN", "program": "dft", "known_error": "On alloys and other crystals with few anions or none in our tests, it missed measured formation enthalpies by 0.05 eV per atom and volumes by 1.5% on average. Its competing phases and elements may have used any of our builds. Put on one zero, their energies agreed within 0.13 meV per atom in nine of ten, but about one magnetic run in fifty ended in another state."}, "notes": ["A learned potential took the relaxation's first steps, and DFT finished it. No distortion of lower symmetry was looked for, except any that an order of spins or orbitals brings, so the crystal may be unstable against one.", "The hull is built from a list of measured and predicted phases of these elements, in the same method. Most of those were relaxed by a learned potential and then loosely by DFT, which in a few left the potential's cell as it was.", "In our tests the cohesive energies of 22 transition metals missed by 0.4 eV per atom on average, and a compound carries its elements' errors in proportion.", "The states at the Fermi level are averaged over about 0.1 eV.", "The formation energy is relative to bcc Ba, fcc Cu and α-Ga."], "values": {"formation_energy_eV_per_atom": -0.341, "energy_above_hull_meV_per_atom": 0, "cohesive_energy_eV_per_atom": 3.26, "band_gap_eV": 0.0, "states_at_fermi_level_per_eV_per_atom": 0.24, "unenhanced_sommerfeld_coefficient_mJ_per_K2_per_mol_of_atoms": 0.56, "density_g_per_cm3": 5.84, "volume_Å3_per_atom": 25.65, "magnetic_order": "none", "dimensions_of_bonding": 3, "is_polar": false, "nearest_neighbours_Å": {"Cu–Ga": 2.43, "Ba–Cu": 3.1}, "neighbours": {"Ba": "4 Cu (1 at 3.10 and 3 at 3.43 Å) and 4 Ga (1 at 3.49 and 3 at 3.57 Å)", "Cu": "3 Ga at 2.43 Å and 4 Ba (1 at 3.10 and 3 at 3.43 Å)", "Ga": "3 Cu at 2.43 Å and 4 Ba (1 at 3.49 and 3 at 3.57 Å)"}, "lowest_mixture_of_other_formulas": [{"formula": "BaCu2Ga", "space_group": "R-3m", "share_of_atoms": 0.667, "formation_energy_eV_per_atom": -0.251, "structure_is_from": "the Materials Project"}, {"formula": "Ba8Ga7", "space_group": "P2_13", "share_of_atoms": 0.192, "formation_energy_eV_per_atom": -0.468, "structure_is_from": "the Materials Project"}, {"formula": "Ba5Ga6", "space_group": "P6_3/mcm", "share_of_atoms": 0.141, "formation_energy_eV_per_atom": -0.515, "structure_is_from": "the Materials Project"}], "energy_above_that_mixture_meV_per_atom": -11}, "structure": {"cell": {"a": 6.752}, "sites": [["Ba", "4a", 0.1063, 0.1063, 0.1063], ["Cu", "4a", 0.8413, 0.8413, 0.8413], ["Ga", "4a", 0.4045, 0.4045, 0.4045]], "relaxed_in": "r²SCAN", "before_relaxation": {"source": "a calculated one from the Alexandria database", "space_group": "P2_13", "cell": {"a": 6.827}, "sites": [["Ba", "4a", 0.1082, 0.1082, 0.1082], ["Cu", "4a", 0.8392, 0.8392, 0.8392], ["Ga", "4a", 0.406, 0.406, 0.406]]}}, "notes_on_the_results": {"notes": ["Learned potentials relaxed some other structures of this formula and put them higher, and DFT didn't calculate them. The nearest is in space group Amm2, and is estimated to lie about 125 meV per atom higher.", "The relaxed crystal is itself among the listed phases, one from Alexandria.", "No lower state came from starting with parallel spins.", "It has no gap, as the valence and conduction bands overlap, by at least 0.53 eV."]}, "run_times": {"relaxation_and_ground_state": ["The learned potential PET-MAD, first guess at the structure, which DFT may not use (12 atoms): 12 s on 4 vCPUs (AMD EPYC).", "r²SCAN single point, 5 runs (12 atoms): from 9 s (108 k-points, light settings) to 36 s (432 k-points) on 4 vCPUs (AMD EPYC), summing to 1.7 min.", "r²SCAN relaxation (12 atoms, 128 k-points, 6 steps): 11 s on 16 vCPUs (AMD EPYC).", "r²SCAN single point with band energies, 2 runs (12 atoms, 128 k-points): 15 s (bands at 58 k-points) and 28 s (bands at 162 k-points) on 16 vCPUs (AMD EPYC).", "r²SCAN single point with band energies (12 atoms, 128 k-points, bands at 4 k-points): 20 s on 4 vCPUs (AMD EPYC).", "Together these used 23 vCPU-minutes."]}}